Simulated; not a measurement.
{"formula": "Ag2MgSiSe3S", "space_group": "Cm", "property": "point defect", "of": {"defect": "Al on Mg's site"}, "method": {"name": "DD-RSH-CAM supercell at one k-point, with the atoms held where r²SCAN left them after a search in PBEsol, and corrected for its size", "program": "VASP 6.6.1, with our DFT code for the band gap and the permittivities, and pydefect 0.10.1 for the correction", "known_error": "Seventeen donors' levels were 0.19 eV from measured ones on average, but the six deeper than 0.1 eV were 0.4 off and the worst 1.7."}, "notes": ["Charges from +1 to −1 were calculated, in a supercell of 48 atoms whose images lie 10.8 Å apart. There, at one mean-value k-point, away from Γ, VASP relaxed ten defect structures with PBEsol, and then, with r²SCAN, the best at each charge that the defect held. A relaxation stops, often at its first step in the second functional, once it is predicted to gain under 4 meV more in the first or 8 meV in the second, and that gain is counted. One that runs out of steps may have up to 50 meV left. The size correction (after Kumagai and Oba) uses a static permittivity of 8.3 to 8.6 by axis.", "VASP then ran DD-RSH-CAM on four of the defect's structures and on the perfect cell, with the atoms held. Those are the states that were stable in r²SCAN or might become so, and the hybrid hasn't tested any other charge. The valence-band top is the perfect cell's highest level, moved by r²SCAN's step from its k-point to the true top, and the gap of 2.4 eV is DD-RSH-CAM's by our DFT code. DD-RSH-CAM's share of exact exchange falls from 100% at short range to 17% at long range, which is the inverse of the crystal's electronic permittivity, and is half way between at 0.4 Å.", "Only the nearest neighbours are listed, so longer bonds may be left out.", "The remaining notes are on the crystal's structure and ground state.", "r²SCAN puts Cu's and Ag's filled d levels too high, so such a compound's gap is typically 0.6 to 1.1 eV too narrow, and can close."], "caution": "Some of these results are doubtful; see the notes after them.", "values": {"host_band_gap_eV": 2.43, "stable_charges": null, "transition_levels": [{"charges": "+1/-1", "above_valence_band_eV": null, "below_conduction_band_eV": null}]}, "structure": {"cell": {"a": 7.998, "b": 8.095, "c": 7.183, "beta": 123.52}, "sites": [["Ag", "4b", 0, 0.2327, 0], ["Mg", "2a", 0.4898, 0, 0.482], ["Si", "2a", 1.0006, 0, 0.4858], ["Se", "2a", 0.6573, 0, 0.2548], ["Se", "4b", 0.1082, 0.2273, 0.7121], ["S", "2a", 0.1167, 0, 0.2787]], "relaxed_in": "r²SCAN", "starting_structure": "a calculated one from the Open Quantum Materials Database"}, "ground_state": {"method": "r²SCAN", "program": "our DFT code", "energy_above_hull_meV_per_atom": 54, "magnetic_order": "none"}, "notes_on_the_results": {"notes": ["As the Fermi level rises through the gap, the defect's charge seems to go from +1 to −1. (+1/−1) isn't settled: at a charge of 0, the search for a trapped electron found only one that has at most a quarter of its orbital on any one atom, and whose depth this method can't give. Whatever that state's energy, the charges +1 and −1 cross 2.37 eV above the valence-band top and 0.06 eV below the conduction-band bottom, so the donor level is at least that deep. The charge of −1 may not be stable at all, since the state at a charge of 0 may lie lower.", "Counting from the valence-band top, the study from r²SCAN's energies, in HSE06's gap of 1.9 eV, has (+1/0) not settled.", "At a charge of +1, it has 1 S at 2.33 Å and 3 Se at 2.46 Å, where Mg had 1 S at 2.49 Å and 3 Se at 2.61 Å. At a charge of −1, it has 1 S at 2.47 Å, 2 Se at 2.54 to 2.64 Å and 2 Ag at 2.66 Å, where Mg had 1 S at 2.49 Å and 3 Se at 2.61 Å (of which 1 Se is now 3.58 Å away), and lies 1.2 Å off the site.", "These further numbers aren't settled. Another state at a charge of 0 isn't counted, since a carrier has a wide orbital, which in so small a cell gains too much by exchange with itself. If it is counted, then by DD-RSH-CAM's own states, at +1, 0 and −1, (+1/0) lies 0.01 eV inside the conduction band. The energy of an electron in a wide orbital depends on the cell. At its one k-point, the perfect crystal's lowest empty level lies 0.90 eV above the conduction-band bottom, and the electron gains up to 0.29 eV by exchange with itself."]}, "run_times": {"this_property": ["Our DFT code, r²SCAN DFPT permittivity and Born charges with their ground state (8 atoms, 128 k-points, further k-points of its own for the field's response): 68 s on 16 vCPUs (AMD EPYC).", "Our DFT code, RPA@r²SCAN dielectric matrix at one q-point with its ground state (8 atoms, 4 k-points, 809 empty bands, 150 eV screening cutoff): 29 s on 16 vCPUs (AMD EPYC).", "Our DFT code, DD-RSH-CAM single point (8 atoms, 75 k-points): 77 s on 16 vCPUs (AMD EPYC).", "Our DFT code, DD-RSH-CAM's screened stand-in single point with band energies (8 atoms, 75 k-points, bands at 1 k-point): 1.7 min on 16 vCPUs (AMD EPYC).", "Our DFT code, r²SCAN single point (8 atoms, 60 k-points): 12 s on 4 vCPUs (AMD EPYC).", "Our DFT code, HSE06 single point with band energies (8 atoms, 75 k-points, bands at 1 k-point): 1.7 min on 16 vCPUs (AMD EPYC).", "Our DFT code, r²SCAN single point with band energies (8 atoms, 100 k-points, bands at 4 k-points): 18 s on 4 vCPUs (AMD EPYC).", "Our DFT code, r²SCAN DFPT Γ-point phonons, permittivity and Born charges with their ground state (8 atoms, 128 k-points, further k-points of its own for the field's response): 88 s on 16 vCPUs (AMD EPYC).", "pydefect, finite-size charge corrections, 17 runs: 2 to 4 s each on 4 vCPUs, summing to 48 s.", "Its runs, timed or not, include those on the perfect crystal, and the semilocal search for the defect's structures."]}}